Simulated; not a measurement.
{"formula": "Pb4Bi2Po2S5", "space_group": "R-3m", "property": "relaxed structure and formation energy", "method": {"name": "r²SCAN+rVV10", "program": "dft", "known_error": "On layered crystals in our tests, it missed measured formation enthalpies by 0.08 eV per atom and volumes by 1.9% on average."}, "notes": ["A learned potential took the relaxation's first steps, and DFT finished it. No distortion of lower symmetry was looked for, except any that an order of spins or orbitals brings, so the crystal may be unstable against one.", "The hull is built from a list of measured and predicted phases of these elements, in the same method. Most of those were relaxed by a learned potential and then loosely by DFT, which in a few left the potential's cell as it was.", "Without spin–orbit coupling, which lowers free atoms of Tl, Pb, Bi and Po, the cohesive energy is too high.", "The density takes Po's mass number as 209.", "A label such as Pb1 counts that element's sites, in the structure's order.", "Our list of phases has no other structure of this formula, so none was compared.", "Nearly all the compounds of Po from which the hull is built are copies of like elements' compounds, so a missing competing phase is likelier than usual.", "Polonium has no stable isotope, so this crystal is radioactive.", "Without spin–orbit coupling, the gap in r²SCAN+rVV10 of a compound of Pb, Bi or Po can be far wider than the real one, as it is in PbTe and Bi₂Te₃.", "With spin–orbit coupling a gap in r²SCAN+rVV10 is usually too narrow, so it needn't be nearer the real one than the gap without."], "caution": "Some of these results are doubtful; see the notes after them.", "values": {"formation_energy_eV_per_atom": -0.512, "energy_above_hull_meV_per_atom": 2, "cohesive_energy_eV_per_atom": 3.42, "band_gap_eV": 0.51, "gap_is_direct": true, "least_direct_gap_eV": 0.51, "density_g_per_cm3": 8.1, "volume_Å3_per_atom": 28.8, "magnetic_order": "none", "formation_energy_with_spin_orbit_eV_per_atom": -0.398, "band_gap_with_spin_orbit_eV": 0.0, "states_at_fermi_level_with_spin_orbit_per_eV_per_atom": null, "dimensions_of_bonding": 2, "is_polar": false, "nearest_neighbours_Å": {"Pb–S": 2.97, "Bi–S": 3.01, "Bi–Po": 3.1}, "neighbours": {"Pb1 and Pb2": "6 S at 2.97 to 2.98 Å [PbS₆ octahedron]", "Bi": "3 S at 3.01 Å and 3 Po at 3.10 Å", "Po": "3 Bi at 3.10 Å", "S1 and S3": "6 Pb at 2.98 Å", "S2": "3 Pb at 2.97 Å and 3 Bi at 3.01 Å"}, "shortest_distances_of_other_pairs_Å": {"Po–Po": 3.99}, "lowest_mixture_of_other_formulas": [{"formula": "PbBi2Po2S2", "space_group": "R-3m", "share_of_atoms": 0.538, "formation_energy_eV_per_atom": -0.38, "structure_is_by_analogy": true}, {"formula": "PbS", "space_group": "Fm-3m", "share_of_atoms": 0.462, "formation_energy_eV_per_atom": -0.671, "structure_is_from": "the Materials Project"}], "energy_above_that_mixture_meV_per_atom": 2}, "structure": {"cell": {"a": 4.252, "c": 71.733}, "sites": [["Pb", "6c", 0, 0, 0.0708], ["Pb", "6c", 0, 0, 0.3097], ["Bi", "6c", 0, 0, 0.4518], ["Po", "6c", 0, 0, 0.1447], ["S", "3a", 0, 0, 0], ["S", "6c", 0, 0, 0.2391], ["S", "6c", 0, 0, 0.3805]], "relaxed_in": "r²SCAN+rVV10", "before_relaxation": {"source": "a guess, made by putting other elements into another crystal's structure, with its cell estimated from like compounds, by learned potentials and a fit to DFT's volumes", "space_group": "R-3m", "cell": {"a": 4.287, "c": 72.343}, "sites": [["Pb", "6c", 0, 0, 0.0707], ["Pb", "6c", 0, 0, 0.3097], ["Bi", "6c", 0, 0, 0.4514], ["Po", "6c", 0, 0, 0.1437], ["S", "3a", 0, 0, 0], ["S", "6c", 0, 0, 0.2396], ["S", "6c", 0, 0, 0.3801]]}}, "notes_on_the_results": {"notes": ["The values with spin–orbit coupling rest on a further run, with no atom moved. All the others leave it out. In our tests on four compounds of Pb, formation energies lay 0.12 eV per atom below measured enthalpies on average without the coupling, and 0.03 below with it. Its states at the Fermi level have no value with spin–orbit coupling, since the mesh of k-points doesn't resolve so few.", "With a gap as narrow as this crystal's, r²SCAN+rVV10 can put the wrong valley lowest, as it does in Ge.", "Through its 6 S, Pb1 shares edges with 9 Pb and 3 Bi, and corners with 3 Pb (Pb–S–Pb 180°) and 3 Bi. Through its 6 S, Pb2 shares edges with 12 Pb, and corners with 6 Pb (Pb–S–Pb 180°). Through its 3 S, Bi shares edges with 3 Pb, and corners with 3 Pb and 6 Bi (Bi–S–Bi 90°). That count leaves out Po.", "The strongest bonds, judged by their lengths, form layers, and the shortest contact between those is Po–Po at 3.99 Å.", "The formation energy is relative to fcc Pb, rhombohedral Bi, simple cubic Po and orthorhombic S₈.", "The relaxed crystal is itself among the listed phases, one built by analogy with a form of Pb₄Bi₂Te₂S₅.", "No moments survive from a start with parallel spins.", "The band gap is direct, at Γ.", "With spin–orbit coupling it has no gap, as the valence and conduction bands touch."]}, "run_times": {"relaxation_and_ground_state": ["The learned potential PET-MAD, first guess at the structure, which DFT may not use (13 atoms): 13 s on 4 vCPUs (AMD EPYC).", "r²SCAN+rVV10 single point, 2 runs (13 atoms, 49 k-points): 25 s and 68 s (spin-polarised) on 4 vCPUs (Intel Xeon).", "r²SCAN+rVV10 relaxation, 2 runs (13 atoms): 65 s (121 k-points, 4 steps) and 2.1 min (49 k-points, 13 steps) on 16 vCPUs (Intel Xeon).", "r²SCAN+rVV10 single point with band energies (13 atoms, 64 k-points, bands at 58 k-points): 23 s on 16 vCPUs (Intel Xeon).", "r²SCAN+rVV10 single point with band energies (13 atoms, 64 k-points, bands at 11 k-points): 33 s on 4 vCPUs (Intel Xeon).", "r²SCAN+rVV10+SOC single point with band energies (13 atoms, 49 k-points, bands at 8 k-points): 63 s on 16 vCPUs (Intel Xeon).", "r²SCAN+rVV10+SOC single point with density of states (13 atoms, 49 k-points, 392-point k-mesh for the density of states): 2.6 min on 16 vCPUs (Intel Xeon).", "Together these used 2.1 vCPU-hours."]}}